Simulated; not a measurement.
{"formula": "CuRuO4", "space_group": "Pnc2", "property": "plasma frequency and Fermi velocity", "method": {"name": "r²SCAN+U (U = 3 eV on Cu)", "program": "The DFT code and BoltzTraP2 26.3.1", "known_error": "In our tests on 28 metals, its plasma frequencies missed the measured ones by 13% in the median and were mostly too high, most of all in the magnets Fe and FeSn, at 1.7 and 2.6 times the measured."}, "notes": ["BoltzTraP2 interpolated the bands from 1266 irreducible k-points. The sums over the Fermi surface are at 300 K, without spin–orbit coupling. The plasma frequency is Drude's, unscreened. All electrons are taken to have one mean free path λ, which isn't calculated. Correlations that make electrons heavier are left out.", "These figures depend on the U, and this method can leave a real Mott insulator metallic.", "These are the figures of the magnetic order that is given, and can change much with that order.", "The remaining notes are on the crystal's structure and ground state.", "r²SCAN+U can choose the wrong magnetic order, or give one to a crystal that really has none."], "caution": "The crystal's structure or ground state is in some doubt; see the notes after the results.", "values": {"plasma_frequency_eV": 1.66, "rms_fermi_velocity_1e5_m_per_s": 1.67, "resistivity_times_mean_free_path_1e-16_ohm_m2": 32.7, "lowest_plasma_frequency_eV": 0.8, "highest_plasma_frequency_eV": 2.27, "resistivity_times_mean_free_path_along_best_axis_1e-16_ohm_m2": 18.4, "resistivity_times_mean_free_path_along_worst_axis_1e-16_ohm_m2": 146}, "structure": {"cell": {"a": 4.905, "b": 4.399, "c": 5.629}, "sites": [["Cu", "2a", 0, 0, 0], ["Ru", "2b", 0.5, 0, 0.3195], ["O", "4c", 0.188, 0.2254, 0.2755], ["O", "4c", 0.3348, 0.7446, 0.5492]], "relaxed_in": "r²SCAN+U (U = 3 eV on Cu)", "starting_structure": "a calculated one from the Alexandria database"}, "ground_state": {"method": "r²SCAN+U", "program": "dft", "energy_above_hull_meV_per_atom": 54, "magnetic_order": "antiferromagnetic"}, "notes_on_the_results": {"notes": ["The plasma frequency is 2.27 eV along a, 1.57 along b and 0.80 along c, with a root mean square of 1.66.", "The resistivity times λ is 18.4 × 10⁻¹⁶ Ω m² along a, 32.6 along b and 146 along c, with a harmonic mean of 32.7.", "The remaining notes are on the crystal's structure and ground state.", "The crystal comes out as a metal with its U, which suits insulators: a U favours moments, and an order of charges or orbitals that would open a gap can be missed.", "The ground state leaves out spin–orbit coupling, which is strong on Ru, and can change or remove the moments, and with them the order and any gap."]}, "run_times": {"this_property": ["r²SCAN+U single point with band energies, 6 runs (12 atoms, 672 k-points, spin-polarised): from 37 s (bands at 175 k-points) to 70 s (bands at 320 k-points) on 16 vCPUs (AMD EPYC), summing to 5.2 min.", "BoltzTraP2, band interpolation and Boltzmann transport, 3 runs (12 atoms): from 4 s (6 bands, 175 irreducible k-points) to 8 s (8 bands, 1,266 irreducible k-points) on 4 vCPUs (AMD EPYC), summing to 16 s.", "Together these used 84 vCPU-minutes."]}}